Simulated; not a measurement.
{"formula": "Eu3Cu2Zn2P4", "space_group": "P-3m1", "property": "orbital make-up of the electronic states", "method": {"name": "r²SCAN, with Löwdin's projections of the states", "program": "our DFT code", "known_error": "In our tests on 61 crystals, our DFT code and VASP agreed within 0.05 eV on a centre and 1 point on a share nine times in ten, but another choice of orbitals often changes a share by 10 to 60% of itself, and typically moves a centre by 0.1 eV, or by 0.3 for an early metal's d and 0.7 for a metal's p."}, "notes": ["Our DFT code projects the states on free atoms' orbitals, made orthogonal by Löwdin's method, and our own script averages over energy, so counts and shares are approximate.", "A shell's centre is the mean energy of the middle 80% of its filled states, over all its element's atoms, and its marks are the means around their 10% and 90% points. Its count includes its share of the bonds, so a formally empty shell has one too.", "In our tests against measurement (in arXiv:1505.05245 and arXiv:2007.11150), r²SCAN put the d states of Zn and Cd 1.6 to 3.2 eV too high.", "Energies are from the Fermi level, and states are counted down to −12 eV, or −17 for Eu 5d, Zn 3d and P 3p. A shell may have gaps between its marks, so its centre is a mean and needn't be a level. Weight in a distant band can pull a mark far out, and the centre too.", "Densities of states are of both spins, and are converged to about 5%, except beside narrow peaks and in dips. Those at the Fermi level are averaged over about 0.1 eV, so beside a steep edge they take in its tail.", "The rest of the states lies in shells that aren't named, such as most elements' outer s, or in no orbital, as between the atoms. Most metals' empty p shells aren't projected on, so their neighbours' counts and shares take in part of that weight.", "The d shell of Eu is wide enough to take in part of the neighbours' states, so its weight in the filled states and at the Fermi level can be too high.", "These states are calculated without spin–orbit coupling, which would split Eu 4f.", "The remaining notes are on the crystal's structure and ground state.", "r²SCAN puts Eu's filled 4f levels too high, which narrows the gap of a compound of divalent Eu or closes it, and its volume can be 5% too small.", "r²SCAN can choose the wrong magnetic order in a metal."], "caution": "The crystal's structure or ground state is in some doubt; see the notes after the results.", "structure": {"cell": {"a": 4.045, "c": 15.14}, "sites": [["Eu", "1a", 0, 0, 0], ["Eu", "2c", 0, 0, 0.2715], ["Cu", "2d", "1/3", "2/3", 0.1361], ["Zn", "2d", "1/3", "2/3", 0.5608], ["P", "2d", "1/3", "2/3", 0.3947], ["P", "2d", "1/3", "2/3", 0.8637]], "relaxed_in": "r²SCAN", "starting_structure": "a measured one from the Crystallography Open Database"}, "values": {"filled_shells": {"Eu 5d": {"electrons_per_atom": 1.7, "centre_eV": null, "lower_mark_eV": null, "upper_mark_eV": -0.9}, "Eu 4f": {"electrons_per_atom": 6.8, "centre_eV": -0.34, "lower_mark_eV": -0.5, "upper_mark_eV": -0.2}, "Cu 3d": {"electrons_per_atom": 9.7, "centre_eV": -3.56, "lower_mark_eV": -4.6, "upper_mark_eV": -2.3}, "Zn 3d": {"electrons_per_atom": 10.0, "centre_eV": -8.11, "lower_mark_eV": -8.4, "upper_mark_eV": -7.7}, "P 3p": {"electrons_per_atom": 4.2, "centre_eV": -3.53, "lower_mark_eV": -6.0, "upper_mark_eV": -1.7}}, "states_at_the_fermi_level_per_eV_per_atom": 0.26, "mean_states_per_eV_per_atom_in_ranges_from_the_fermi_level": {"−1.5 to 0 eV": 1.36, "−0.3 to 0 eV": 2.12, "0 to 0.3 eV": 0.21, "0 to 1.5 eV": 0.31}, "shares_at_the_fermi_level_percent": {"Eu 4f": 64, "Eu 5d": 20, "P 3p": 8, "Cu 3d": 2, "the rest": 5}, "states_at_the_fermi_level_per_eV_per_atom_of_its_element": {"Eu 5d": 0.2, "Eu 4f": 0.62, "Cu 3d": 0.032, "Zn 3d": 0.003, "P 3p": 0.059}}, "ground_state": {"method": "r²SCAN", "program": "our DFT code", "energy_above_hull_meV_per_atom": 0, "magnetic_order": "ferromagnetic", "kind_of_order_is_decided_in_this_method": false}, "repeats": [{"of": "the analysis of the shells", "report": ["Where the record gives no value, any figure that this repeat has for it isn't a value either.", "Our own script projected VASP's r²SCAN states of our DFT code's structure on free atoms' orbitals, made orthogonal by Löwdin's method, so counts and shares are approximate.", "Filled states per atom, of the shells that this analysis covers, with their centre, and in brackets their mean energies around the 10% and the 90% mark: Eu 5d, 1.8 electrons at −4.13 eV (−10.91 to −0.87); Eu 4f, 6.8 electrons at −0.33 eV (−0.44 to −0.19); Cu 3d, 9.7 electrons at −3.58 eV (−4.60 to −2.28); Zn 3d, 10.0 electrons at −8.12 eV (−8.37 to −7.71); P 3p, 4.2 electrons at −3.53 eV (−5.94 to −1.68).", "Energies are from the Fermi level, and states are counted down to −12 eV, or −17 for Eu 5d, Zn 3d and P 3p. A shell may have gaps between its marks, and a little weight in a distant band can pull either one far out. The d shell of Eu is wide enough to take in part of its neighbours' states, so its count can be too high."]}, {"of": "the analysis of the Fermi level", "report": ["Where the record gives no value, any figure that this repeat has for it isn't a value either.", "Our own script projected VASP's r²SCAN states of our DFT code's structure on free atoms' orbitals, made orthogonal by Löwdin's method, so counts and shares are approximate.", "States at the Fermi level, per eV and per atom of each element: Eu 5d 0.203, Eu 4f 0.790, Cu 3d 0.033, Zn 3d 0.003 and P 3p 0.064. So the states there are 18% Eu 5d, 69% Eu 4f, 2% Cu 3d, 7% P 3p and 4% in other orbitals. The d shell of Eu is wide enough to take in part of its neighbours' states, so its share can be too high.", "All the states, of both spins, per eV and atom: 0.313 at the Fermi level. Below it they average 2.322 over 0.3 eV and 1.356 over 1.5 eV, and above it 0.222 and 0.316.", "Within 1.5 eV of the Fermi level, and averaged over about 0.1 eV, that density is highest (6.75) at −0.35 eV, and stays above half of that from −0.47 to −0.18 eV. It is lowest (0.059) at −0.70 eV."]}], "notes_on_the_results": {"notes": ["Part of Eu 5d lies far down, among the s bands, which pull its lower mark down to −11.0 eV, and can pull its centre too, which comes out at −4.14 eV, so neither is given as a value.", "Within 1.5 eV of the Fermi level the density of states, per eV and atom and averaged over about 0.1 eV, is highest (7.03) at −0.35 eV. It stays above half of that from −0.47 to −0.23 eV. Within 1.5 eV of the Fermi level it is lowest (0.060) at −0.70 eV.", "The remaining notes are on the crystal's structure and ground state.", "Its volume ends 5% smaller than in the measured structure from which it began, which is beyond the usual error.", "The magnetic order is undecided, since the lowest states are too close to rank with confidence."]}, "run_times": {"this_property": ["Our DFT code, r²SCAN single point with density of states (11 atoms, 300 k-points, 1,805-point k-mesh for the density of states, spin-polarised): 49 s on 16 vCPUs (AMD EPYC)."]}}